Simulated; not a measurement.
{"formula": "Sb1.5Rh0.5Se3", "space_group": "Pnma", "property": "random alloy", "of": {"alloy": "(Sb1-xRhx)2Se3", "x": 0.25}, "method": {"name": "r²SCAN+rVV10 on a special quasirandom cell of 60 atoms, at 0 K and without the entropy of mixing; the gap is HSE06's without spin–orbit coupling, from that cell's highest filled level to its lowest empty one", "program": "The DFT code, and icet 4.0 for the arrangement", "known_error": "In our tests on 13 compounds of Ru, Rh or Os without moments, to which it gave under 2.3 eV, HSE06's gap was always wider than the measured one, by 0.35 eV on average."}, "notes": ["The gap is that of one small arrangement, whose outermost levels may lie on a few atoms, so it can differ in a larger cell.", "Spin–orbit coupling is left out, which may narrow the gap.", "The distances are means over each shared site's 5 or 6 nearest atoms in the structure that is given, and leave out any bond that the cell has formed since.", "Rh is spread evenly over 2 kinds of site, though real atoms may prefer one.", "The formation energy is relative to rhombohedral Sb, fcc Rh and trigonal Se."], "caution": "Some of these results are doubtful; see the notes after them.", "structure": {"cell": {"a": 12.207, "b": 3.901, "c": 10.798}, "sites": [[{"Sb": 0.75, "Rh": 0.25}, "4c", 0.0357, 0.25, 0.1662], [{"Sb": 0.75, "Rh": 0.25}, "4c", 0.3598, 0.25, 0.9674], ["Se", "4c", 0.0518, 0.25, 0.6417], ["Se", "4c", 0.2075, 0.25, 0.3131], ["Se", "4c", 0.3721, 0.25, 0.5386]], "relaxed_in": "r²SCAN+rVV10", "starting_structure": "one between the relaxed Sb2Se3 and Rh2Se3, both begun in the structure of Sb2Se3, which is a measured one from the Crystallography Open Database"}, "values": {"band_gap_eV": 0.47, "mixing_energy_meV_per_atom": 11.0, "interaction_parameter_eV_per_shared_site": 0.147, "formation_energy_eV_per_atom": -0.274, "density_g_per_cm3": 6.1, "volume_Å3_per_atom": 25.65, "volume_above_vegards_law_percent": -0.6, "mean_lengths_of_the_given_structures_bonds_Å": {"Sb–Se": 2.89, "Rh–Se": 2.59}}, "ground_state": {"method": "r²SCAN+rVV10", "program": "dft", "energy_above_hull_meV_per_atom": 98}, "notes_on_the_results": {"notes": ["The cell didn't keep the structure that is given, since its atoms moved up to 1.2 Å from their sites, so its values are those of a distorted form.", "Rh2Se3 keeps this space group, but differs much from Sb2Se3 in its atoms' places or its cell's shape, and the mixing energy and Vegard's law are taken from that form.", "By a learned potential, Rh2Se3 would distort in this structure and gain 67 meV per atom. Its energy and volume leave that out, while the alloy's cell was free to distort, so the mixing energy may be too low, and the departure from Vegard's law may be the distortion's.", "Among measured and predicted phases the hull is of another form of Sb2Se3 (Pnma), RhSbSe4 (C2/m) and RhSbSe (P2_13), and lies 87 meV per atom below those end members.", "Neither end member was found to have moments, and the cell was calculated without spin. Another cell, which was started with parallel spins on Rh, gave a mixing energy of 11.1 meV per atom, at x = 0.25.", "The structure is the supercell's average, in Sb2Se3's symmetry, and the atoms lie up to 1.20 Å from its sites. A learned potential took the relaxation's first steps, and DFT finished it."]}, "run_times": {"this_property": ["r²SCAN+rVV10 single point, 2 runs (20 atoms): 16 s (12 k-points) and 2.4 min (20 k-points, spin-polarised) on 4 vCPUs.", "r²SCAN+rVV10 relaxation (20 atoms, 20 k-points, 9 steps): 46 s on 16 vCPUs (Intel Xeon).", "r²SCAN+rVV10 relaxation (20 atoms, 84 k-points, 6 steps): 5 s on one H100 GPU.", "r²SCAN+rVV10 single point with band energies, 3 runs (20 atoms, 20 k-points): from 31 s (bands at 41 k-points) to 59 s (bands at 37 k-points) on 4 vCPUs, summing to 2.2 min.", "r²SCAN+rVV10+SOC single point with band energies (20 atoms, 12 k-points, bands at 15 k-points): 2.5 min on 4 vCPUs (Intel Xeon Platinum 8375C).", "The learned potential PET-MAD, first guess at the structure, which DFT may not use (20 atoms): 23 s on 4 vCPUs (AMD EPYC).", "r²SCAN+rVV10 single point, 2 runs (20 atoms, 20 k-points, spin-polarised): 35 to 55 s each on 4 vCPUs (AMD EPYC).", "r²SCAN+rVV10 single point, 8 runs: from 10 s (20 atoms, 84 k-points, light settings) to 3.3 min (60 atoms, 72 k-points) on 16 vCPUs (AMD EPYC), summing to 8.0 min.", "r²SCAN+rVV10 relaxation, 9 runs: from 20 s (20 atoms, 32 k-points, 9 steps) to 5.1 min (60 atoms, 36 k-points, spin-polarised, 2 steps) on 16 vCPUs (AMD EPYC), summing to 15 min.", "r²SCAN+rVV10 single point with band energies, 6 runs: from 19 s (20 atoms, 144 k-points, bands at 11 k-points) to 5.0 min (60 atoms, 18 k-points, bands at 70 k-points) on 16 vCPUs (AMD EPYC), summing to 13 min.", "The learned potential PET-OMat, relaxations of the shaken end members, with the choice of their supercell (60 atoms): 1.7 min on 4 vCPUs (AMD EPYC).", "icet and the learned potential PET-OMat, search for a special quasirandom structure, and its relaxation to start DFT from (60 atoms): 3.7 min on 4 vCPUs (AMD EPYC).", "r²SCAN+rVV10 relaxation, unconverged, 4 runs (60 atoms, 36 k-points, 7 steps): from 4.5 min to 15 min (spin-polarised) on 16 vCPUs (AMD EPYC), summing to 36 min.", "HSE06 single point with band energies (60 atoms, 4 k-points, bands at 2 k-points): 3.4 min on 32 vCPUs (AMD EPYC).", "HSE06 single point (60 atoms, 4 k-points): 1.8 min on 32 vCPUs (AMD EPYC).", "Together these used 23 vCPU-hours and 5 s of an H100.", "Of these, the runs added for a random alloy's supercell (methods run: r²SCAN+rVV10, a learned potential, HSE06) used 23 vCPU-hours and 5 s of an H100.", "A calculation may also rest on runs that weren't added for it.", "Its runs, timed or not, include those on its pure end members."]}}